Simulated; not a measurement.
{"formula": "SiO2", "space_group": "P3_221", "property": "core-level binding energy in X-ray photoemission", "of": {"line": "O 1s"}, "method": {"name": "HSE06 without the valence electrons' spin–orbit coupling, with a core electron taken out of one atom in a supercell of 54 atoms, and the valence electrons relaxed (ΔSCF)", "program": "dft", "known_error": "In our tests without moments, this calculation in HSE06 missed 25 measured lines of B to Ti by 0.45 eV on average, mostly on the low side."}, "notes": ["The hole leaves the supercell charged. The DFT code adds 0.95 eV for its periodic images, with the electrons' permittivity of 2.4 that it gives in r²SCAN.", "Counted from the valence band's top, an energy tells as much of that top as of the atom's charge, and a spectrum that is counted from the Fermi level would lie higher.", "The energies are the calculation's own, with no measured line to set their scale. In the supercell, the DFT code's search for a lower state of the electrons was off. Satellites, vibrations and surfaces are left out.", "The remaining notes are on the crystal's structure and ground state.", "The gap in r²SCAN is typically 20 to 30% too narrow, by our tests."], "values": {"binding_energy_from_the_valence_band_top_eV": 527.84, "counted_from": "the valence band's top"}, "structure": {"cell": {"a": 4.923, "c": 5.418}, "sites": [["Si", "3a", 0.4693, 0, "2/3"], ["O", "6c", 0.1448, 0.7315, 0.5483]], "relaxed_in": "r²SCAN", "starting_structure": "a measured one from the Crystallography Open Database"}, "ground_state": {"method": "r²SCAN", "program": "dft", "energy_above_hull_meV_per_atom": 0, "magnetic_order": "none"}, "notes_on_the_results": {"notes": ["The same calculation in plain r²SCAN gives 529.38 eV. Part of that difference is the core's own, and alike in all of the element's crystals."]}, "run_times": {"this_property": ["HSE06 single point (9 atoms, 48 k-points): 9 s on 16 vCPUs (AMD EPYC).", "r²SCAN DFPT permittivity and Born charges with their ground state (9 atoms, 5×5×5 k-mesh, 5×5×5 k-mesh for the density and further k-points of its own for the field's response): 6 s on 16 vCPUs (AMD EPYC).", "pydefect, image-charge correction: 2 s on 4 vCPUs (AMD EPYC).", "HSE06 ΔSCF core-level binding energy from a ground state and a spin-polarised core-hole run (54 atoms, 2×2×2 k-mesh): 7.5 min on 32 vCPUs (AMD EPYC).", "r²SCAN single point (9 atoms, 48 k-points): 4 s on 4 vCPUs (AMD EPYC).", "r²SCAN ΔSCF core-level binding energy from a ground state and a spin-polarised core-hole run (54 atoms, 2×2×2 k-mesh): 30 s on 16 vCPUs (AMD EPYC).", "Together these used 4.2 vCPU-hours."]}}